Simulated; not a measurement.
{"title": "Surface group's replacement, on hydroxylated α-Al₂O₃(0001), with 15.3 bridging OH per nm²: HCOOH replaces a surface OH with O₂CH, releasing H₂O", "sort": "surface group's replacement", "process": "Steps of this sort occur in a surface's treatment before or during atomic layer deposition. These molecules and this surface are one of many combinations that were calculated for comparison, and need not be a working process.", "equation": "OH* + HCOOH → O₂CH* + H₂O", "notation": "A star marks what is bound to the surface.", "surface": "hydroxylated α-Al₂O₃(0001), with 15.3 bridging OH per nm²", "molecules": ["HCOOH, formic acid", "H₂O, water"], "series": [{"series": "on several surfaces: HCOOH replaces a surface OH with O₂CH, releasing H₂O", "what_changes": "the surface", "here": "hydroxylated α-Al₂O₃(0001), with 15.3 bridging OH per nm²"}, {"series": "on hydroxylated α-Al₂O₃(0001), with 15.3 bridging OH per nm²: HY replaces a surface OH with Y, releasing H₂O", "what_changes": "the molecule HY", "here": "HCOOH"}], "method": {"slab": "The slab was cut from the bulk crystal, with 4 Al–O₃–Al layers, of which the lowest is held. Each outer Al was replaced by three H. Its back is bare and relaxed. The cell has r²SCAN+rVV10's own lattice constants. For this record DFT relaxed all but the 35 held atoms of the slab's 154 (Al₄₉H₂₁O₈₄), in a periodic cell of 12.58 by 12.58 Å at 120° (1.37 nm²) that is 25 Å high. Any DFT that went into making the slab beforehand, as for its lattice constants, was done in our DFT code, another plane-wave PAW code.", "dft": "Plane-wave PAW DFT in VASP 6.6.1, with a cutoff of 500 eV, the Γ point alone, Gaussian smearing of 0.01 eV and a dipole correction. Each gas is one molecule in a box, at the same cutoff. The PAW datasets are VASP's Al, C_GW_new, H_GW and O_GW_new, whose projectors are applied in real space on slabs. Structures were converged on r²SCAN+rVV10's own forces, to 0.03 eV/Å unless a doubt says otherwise, by our optimiser, in which a learned potential only chooses the next point. Each energy is then a single point from a fresh start, with its total moment held at a whole number. Where a closed shell on a slab had orbitals that polarise easily, or a narrow gap, a start with opposed moments was tried too, and a triplet if that won, if the gap was narrow or, in r²SCAN+rVV10, if one atom had filled and empty levels close together. A molecule with a small gap was tried at other total moments. Other methods began from r²SCAN+rVV10's moments, and on a slab kept an open shell's total. The lowest state is given, and that search can miss a lower one. The values in HSE06-D3(BJ), rev-vdW-DF2 and RPBE are such single points on r²SCAN+rVV10's structures, and not those methods' own minima or saddles. RPBE has no dispersion term, so can put a state that dispersion binds, as it does a large adsorbed molecule, far too high. Short launches in RPBE start each run, seed its spins, and print the charges of r²SCAN+rVV10's orbitals, which they then hold still. Their energies and forces, of which VASP can warn, aren't used.", "search": "Paths were searched with the potential PET-MAD (PET-MAD-S 1.6, learned from r²SCAN without spin), with D3(BJ) added. From 8 choices of reacting atoms it relaxed 160 poses with the bonds half made, tried to climb from 19 of them to saddles, and drove the bonds from 20 other starts, and found 6 paths, repeats included. The choices were of these sorts: in place of an OH bonded to two Al, with the molecule's hydrogen going straight to the OH; in place of an OH bonded to two Al, with the acid's other oxygen binding. A second learned potential made 137 further searches for saddles and relaxed 200 poses of the adsorbed gas. 5 of the lowest paths were then tried in DFT. A path, or another reaction altogether, may exist."}, "known_errors": ["This sort of step hasn't been checked against measurements. Where 17 of our saddles' energies from the gas were set against experiments, mostly for small molecules on silicon and metals, r²SCAN+rVV10 was off by 0.38 eV on average (70% of their mean size), and too low in 16. On the same structures the error was 0.30 eV (55%) in rev-vdW-DF2, 0.28 eV (51%) in RPBE. These checks, and any counts of repeated searches, are from calculations in our DFT code, another code. On our DFT code's structures for 81 cases, VASP's barriers and energies differed from that code's by a mean 0.016 eV in r²SCAN+rVV10 (1.4% of their mean size), by 0.009 eV or less in HSE06-D3(BJ) and RPBE (under 1%), and by 0.031 eV in rev-vdW-DF2 (3%). In the 38 quickest of 64 cases that were repeated whole, r²SCAN+rVV10's values differed by a median 0.013 eV (1%). But three of those searches ended with another path or site, and had values up to fourfold, or 1.5 eV, apart.", "In 97 random steps of this kind, searched with one potential, a second search with twice the tries found a path more than 0.1 eV lower, or one with no barrier, in 16, where barriers averaged 0.9 eV. Three slower ones hadn't ended, and neither search can find a mechanism that wasn't among its routes.", "In our DFT code, a finer k-mesh moved barriers and reaction energies by under 0.01 eV on average (under 1%), and by 0.17 eV at most.", "Energies are electronic ones, extrapolated to no smearing, with no zero-point, thermal or entropy terms and no spin–orbit coupling. They hold for this slab and coverage, and the slab's size wasn't varied for this case."], "reacting_bonds": {"where_the_product's_search_began": "in place of an OH bonded to two Al, with the acid's other oxygen binding", "bonds_to_form": ["H158–O128", "Al109–O157"], "bonds_to_break": ["O155–H158"], "bonds_free_to_break_or_stay": ["Al100–O128", "Al109–O128"]}, "outcome": "No path for this step was found, so the barrier is unknown. One search ended thus: “The search hadn't ended after 469 DFT calculations.” The product is the lowest that a separate search with the potential found, relaxed by DFT.", "values": [{"quantity": "barrier", "definition": "No path was found.", "eV": null}, {"quantity": "adsorption energy", "definition": "The energy of the adsorbed complex less that of the reactants apart. It's negative where the gas binds, before it reacts. Only places near the reacting sites were searched.", "eV": {"r²SCAN+rVV10": -1.05, "HSE06-D3(BJ)": -1.02, "rev-vdW-DF2": -0.99, "RPBE": -0.46}, "agreement": "The slab's 3 methods with dispersion agree on the sign, and span 0.06 eV, or 6% of r²SCAN+rVV10's value. RPBE, without dispersion, has the same sign as r²SCAN+rVV10."}, {"quantity": "reaction energy", "definition": "The energy of the products apart less that of the reactants apart. It's negative where the step releases energy.", "eV": {"r²SCAN+rVV10": -0.31, "HSE06-D3(BJ)": -0.34, "rev-vdW-DF2": -0.27, "RPBE": 0.11}, "agreement": "The slab's 3 methods with dispersion agree on the sign, and span 0.07 eV, or 23% of r²SCAN+rVV10's value. RPBE, without dispersion, has the opposite sign to r²SCAN+rVV10."}], "notes": ["HSE06-D3(BJ)'s exact exchange is on VASP's coarser grid (PRECFOCK = Fast). "], "states": {"about": "All of these are r²SCAN+rVV10's, unless a key names another method. An atom's number is its place in the cell, and a bonded neighbour is any atom within about 1.3 times the sum of the covalent radii, which at a saddle can be a mere contact. Energies count from the surface before the step, with any arriving gas far away. Stiff vibrations are the harmonic ones above 1300 cm⁻¹, of the atoms around the reacting bonds alone. A slab's gap and edges are those of the whole thin slab at its k-points, surface states and underside included, so they aren't the material's own. Where a molecule has no bound empty level, its LUMO is a state of its box. The dipole is the whole cell's, and is positive where its positive end is on top. Bader's charges are from VASP's smooth valence density, in basins that critic2 found, and in tests lay up to 0.23 e from those of our DFT code (about 6% of Si's, and 10% of H's). ", "in_order": [{"state": "the surface before the step", "is": "a minimum", "lengths_Å": {"Al100–O128": 1.92, "Al109–O128": 1.82}, "stiff_vibrations_per_cm": [3583], "bonded_neighbours_Å": {"Al100": "O92 1.89, O86 1.89, O81 1.89, O128 1.92, O121 1.93, O114 1.94", "Al109": "O128 1.82, O123 1.82, O113 1.83, O92 1.91, O88 1.94, O80 1.95", "O128": "H151 0.97, Al109 1.82, Al100 1.92"}, "bader_charges_e": {"Al100": 2.52, "Al109": 2.51, "O128": -1.53}, "gap_eV": {"r²SCAN+rVV10": 4.97, "HSE06-D3(BJ)": 5.65}, "band_edges_from_the_vacuum_eV": {"r²SCAN+rVV10": {"highest_filled": -5.57, "lowest_empty": -0.6}, "HSE06-D3(BJ)": {"highest_filled": -6.32, "lowest_empty": -0.67}}, "dipole_e_Å": 0.85}, {"state": "the arriving gas", "is": "a molecule of CH₂O₂", "lengths_Å": {"O155–H158": 0.97}, "stiff_vibrations_per_cm": [1363, 1851, 3675], "bonded_neighbours_Å": {"O155": "H158 0.97, C156 1.34", "O157": "C156 1.20", "H158": "O155 0.97"}, "bader_charges_e": {"O155": -1.19, "O157": -1.2, "H158": 0.64}, "homo_lumo_gap_eV": {"r²SCAN+rVV10": 6.05, "HSE06-D3(BJ)": 7.46}}, {"state": "the adsorbed complex", "is": "a minimum off the path, the lowest that was found with the gas whole, which may lie at another site", "energy_eV": -1.05, "lengths_Å": {"O155–H158": 1.07, "H158–O129": 1.43, "O157–H142": 1.95}, "stiff_vibrations_per_cm": [1371, 1519, 1704, 2121, 3588], "bonded_neighbours_Å": {"O129": "H152 0.98, Al110 1.85, Al101 1.98", "H142": "O122 0.97", "O155": "H158 1.07, C156 1.30", "O157": "C156 1.22", "H158": "O155 1.07"}, "bader_charges_e": {"O129": -1.49, "H142": 0.68, "O155": -1.26, "O157": -1.23, "H158": 0.68, "sum over the atoms from the gas": -0.07}, "gap_eV": {"r²SCAN+rVV10": 4.93, "HSE06-D3(BJ)": 5.8}, "dipole_e_Å": 0.69}, {"state": "the surface after the step", "is": "a minimum", "lengths_Å": {"Al109–O157": 1.87}, "stiff_vibrations_per_cm": [1372, 1725], "bonded_neighbours_Å": {"Al100": "O86 1.86, O81 1.88, O92 1.88, O114 1.90, O121 1.93, O157 2.04", "Al109": "O123 1.81, O113 1.82, O157 1.87, O80 1.89, O88 1.91, O92 1.92", "O155": "C156 1.22", "O157": "C156 1.31, Al109 1.87, Al100 2.04"}, "bader_charges_e": {"Al100": 2.52, "Al109": 2.51, "O155": -1.22, "O157": -1.4}, "gap_eV": {"r²SCAN+rVV10": 5.12, "HSE06-D3(BJ)": 6.08}, "band_edges_from_the_vacuum_eV": {"r²SCAN+rVV10": {"highest_filled": -6.21, "lowest_empty": -1.09}, "HSE06-D3(BJ)": {"highest_filled": -7.0, "lowest_empty": -0.92}}, "dipole_e_Å": 0.36, "other_bonds_since_the_reactants": "Al100–O157 formed"}, {"state": "the leaving gas", "is": "a molecule of H₂O", "lengths_Å": {"H158–O128": 0.96}, "stiff_vibrations_per_cm": [1633, 3783, 3887], "bonded_neighbours_Å": {"O128": "H151 0.96, H158 0.96", "H158": "O128 0.96"}, "bader_charges_e": {"O128": -1.24, "H158": 0.62}, "homo_lumo_gap_eV": {"r²SCAN+rVV10": 7.19, "HSE06-D3(BJ)": 7.95}}]}, "structures": {"about": "Positions in Å of the reacting groups and the atoms that hold them, with the vacuum along +z. The slab is periodic in its plane, so two bonded atoms may be printed a cell apart. The minima and saddles are r²SCAN+rVV10's.", "the surface before the step": "O80 3.87 1.68 10.46; O81 2.97 6.35 10.46; O86 0.21 5.63 10.46; O88 4.70 4.08 10.46; O92 2.20 3.59 10.46; Al100 1.80 5.19 11.38; Al109 3.57 3.13 11.72; O113 2.45 2.00 12.60; O114 1.55 6.67 12.60; O121 0.62 4.21 12.56; O123 5.11 2.66 12.56; O128 3.17 4.65 12.62; H151 3.92 5.27 12.64", "the surface after the step": "O80 3.88 1.66 10.46; O81 2.97 6.32 10.47; O86 0.20 5.62 10.44; O88 4.70 4.08 10.48; O92 2.22 3.59 10.50; Al100 1.75 5.20 11.36; Al109 3.63 3.07 11.69; O113 2.50 1.97 12.62; O114 1.55 6.65 12.56; O121 0.61 4.22 12.57; O123 5.15 2.78 12.63; O155 2.40 5.23 14.69; C156 3.18 4.60 13.99; O157 3.18 4.59 12.68; H159 3.98 3.97 14.43"}, "run_times": ["search for the step's paths with the learned potential PET-MAD and D3(BJ) (159 atoms): 4,745 s on 16 vCPUs (AMD EPYC).", "first guesses at the step's saddles with the learned potential PET-MAD and D3(BJ) (159 atoms): 524 s on 16 vCPUs (AMD EPYC).", "searches for saddles and their ends with a learned potential, and not DFT, 3 runs (159 atoms): 28 to 322 s each on one shared H100.", "turning groups about their bonds, with no energies: 5 s on 4 vCPUs (AMD EPYC).", "relaxations with a learned potential, and not DFT, 2 runs (156 to 159 atoms): 34 to 42 s each on one shared H100.", "checks of the proposed structures with the learned potential PET-MAD and D3(BJ), 2 runs (159 atoms): 35 to 329 s each on 8 vCPUs (AMD EPYC, Intel Xeon).", "r²SCAN+rVV10 relaxation in VASP, with the learned potential PET-MAD choosing the steps, 11 runs (154 to 159 atoms): 358 to 848 s each on 32 vCPUs (AMD EPYC, Intel Xeon).", "r²SCAN+rVV10 single point in VASP, after a rough start in RPBE, 11 runs (154 to 159 atoms): 268 to 604 s each on 32 vCPUs (AMD EPYC, Intel Xeon).", "r²SCAN+rVV10 relaxation of a molecule in VASP, with the learned potential PET-MAD choosing the steps, 2 runs (3 to 5 atoms): 88 to 194 s each on 8 vCPUs (AMD EPYC, Intel Xeon).", "r²SCAN+rVV10 single point of a molecule in VASP, after a rough start in RPBE, 2 runs (3 to 5 atoms): 71 to 129 s each on 8 vCPUs (AMD EPYC, Intel Xeon).", "r²SCAN+rVV10 search for saddles and their ends in VASP, with the learned potential PET-MAD choosing the steps (159 atoms): 86,429 s on 32 vCPUs (Intel Xeon).", "search for the lowest product with the learned potential PET-MAD and D3(BJ) (159 atoms): 480 s on 16 vCPUs (AMD EPYC).", "rev-vdW-DF2 single point of a molecule in VASP, after a rough start in RPBE, 2 runs (3 to 5 atoms): 36 to 52 s each on 8 vCPUs (AMD EPYC).", "RPBE single point of a molecule in VASP, after a rough start in RPBE, 2 runs (3 to 5 atoms): 19 to 28 s each on 8 vCPUs (AMD EPYC).", "HSE06-D3(BJ) single point of a molecule in VASP, after a rough start in RPBE, 2 runs (3 to 5 atoms): 39 to 42 s each on 8 vCPUs (AMD EPYC).", "rev-vdW-DF2 single point in VASP, after a rough start in RPBE, 3 runs (154 to 159 atoms): 216 to 347 s each on 16 vCPUs (AMD EPYC).", "RPBE single point in VASP, after a rough start in RPBE, 3 runs (154 to 159 atoms): 181 to 231 s each on 16 vCPUs (AMD EPYC).", "HSE06-D3(BJ) single point in VASP, after a rough start in RPBE, 3 runs (154 to 159 atoms): 430 to 907 s each on 32 vCPUs (AMD EPYC, Intel Xeon).", "r²SCAN+rVV10 force constants by finite differences in VASP, 3 runs (154 to 159 atoms): 7,578 to 9,043 s each on 32 vCPUs (Intel Xeon).", "r²SCAN+rVV10 force constants by finite differences in VASP, 2 runs (3 to 5 atoms): 449 to 542 s each on 8 vCPUs (AMD EPYC)."]}